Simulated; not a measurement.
{"title": "A matched pair for the selective deposition of Mo: MoCl₅, with SiMe₂(tBu)(NMe₂) as the inhibitor, on Mo(110) and on Si₃N₄", "precursor": "MoCl₅ [molybdenum pentachloride]", "inhibitor": "SiMe₂(tBu)(NMe₂) [(tert-butyl)(dimethylamino)dimethylsilane]", "series": ["Selective deposition: MoCl₅ [molybdenum pentachloride], after each inhibitor, on two surfaces. The first is bare Mo(110), and the second is amorphous Si₃N₄ with 4.3 NH₂ and 4.3 NH per nm²"], "method": "Plane-wave PAW DFT, on periodic slabs. Learned potentials quenched any glass and proposed the poses and paths, and r²SCAN+rVV10 refined the lowest, so it gives the structures, bond lengths and charges. The other functionals' energies are single points on those structures, with hybrids only where the slab has a gap. A lower pose or path may exist, and only a few sorts of first reaction were searched. On a layer those were up to three sorts at what is left of the surface, and one attack on the inhibitor.", "known_errors": "Such calculations failed our test of whether they predict a measured selectivity. A kinetic rule, which we fixed beforehand, turned their energies into a call of growth on one surface, on the other, or with no selectivity. It was right for 22 of 50 published cases (44%), where always saying “no selectivity” is right for 25. Of the 25 selective cases it got 6 and had 3 backwards, and it called 9 of the other 25 selective. Where all the functionals agreed it was right for 19 of 38. On 24 further cases it got 11, as does that same guess. This tests the slabs, the energies and that rule together, and says nothing of any one energy's accuracy. The simpler comparisons of rates that are given here weren't tested themselves, and neither they nor the methods' agreement should be read as a forecast of whether or where a film grows. Each surface is one small, ideal patch, which is taken to stay as it is. A rate is that of the most reactive site that was found, however scarce, so a face with few such sites can seem as reactive as one with many. Steps, grain boundaries, dirt, later reactions, the precursor's decomposition in the gas and the growth of nuclei are left out, so a ratio of first steps' rates isn't a film's selectivity. This method's transition states missed our check against measurements: r²SCAN+rVV10 put 18 of 19, mostly of small molecules on silicon and metals, lower against the gas than experiments do, and was off by 0.38 eV on average (76% of their mean size, or 3.7 decades in a rate at 250 °C), and rev-vdW-DF2 by 0.30 eV (59%). A second check judged r²SCAN+rVV10's mean errors by pass marks that we fixed beforehand. Its measurements are mostly of small molecules, and its desorptions mostly of weakly bound ones, near 200 K. The 55 free-energy barriers to desorption from metals were 22% off, mostly too high, which passes, but is no better than guessing one value for all (rev-vdW-DF2 was 30% off, mostly too low, and misses). Without Au and Ag r²SCAN+rVV10's error is 32%, which would miss. The 31 on bare oxides and graphite were 18% off, which passes (rev-vdW-DF2 was 29% off, and misses). The 20 prefactors of desorption were 1.5 decades off, mostly too high, which only just passes, but is no better than guessing one value for all. The 16 free-energy barriers to a first reaction on metals were 26% off, mostly too low, which misses (rev-vdW-DF2 was 26% off, mostly too low, and misses). The 14 free-energy barriers to a layer's decomposition on metals were 51% off, mostly too high, which misses, and is no better than guessing one value for all (rev-vdW-DF2 was 50% off, and misses). The worst was four times too high, in a perfect layer that left its fragments no free site, and 3 more layers gave no value. The 10 chances that a precursor reacts at a collision were 4.2 decades off, too high in 8, which misses, and is no better than guessing one value for all (rev-vdW-DF2 was 4.0 decades off, too high in 8, and misses). About half of those references are our estimates from the dose that saturates a face, whereas the calculation is for its best site. The 12 chances that H₂ or CH₄ reacts at a collision with a metal were 1.6 decades off, too high in 12, which passes (rev-vdW-DF2 was 1.0 decades off, too high in 10, and passes). The 43 full layers' densities were 27% off, which misses. On metals the outcome was right for 42 of 43 molecules that react on heating, and 18 of 27 that leave whole, which misses. Another 5 of its slowest cases hadn't ended. No rate was checked for a precursor of Mo, Ru or Hf, on a native oxide, or for any precursor on a layer. The Si₃N₄ slab isn't in its lowest form. The values here count from the slab as it was prepared, unless they say otherwise.", "definitions": "Energies are electronic ones, in eV, with no zero-point term. A binding energy, a top and a reaction energy count from the surface and the molecule apart, and are negative where they lie lower. A reaction's top is its highest saddle, or what stands in for one, and its products may lie higher still. Its barrier is that top above the whole molecule's bound state, as it's given. No barrier was searched between that state and the gas or a path's start, so the desorption barrier is taken as the binding's size. A reaction's values are those of the site where its path was followed, and its product may lie lower at another. A table of the fastest reaction's rates takes each method's own fastest at each temperature. But on a layer each reaction's way in from the gas was followed too, and gives the top where it's the harder step. A layer's loss counts from the intact layer, with any co-reactant apart. It's that of one of the better-held molecules, so a weaker one may go sooner, and the last ones later. A method that has no value for it is given r²SCAN+rVV10's in the fates. Those and the uptakes are a freshly dosed layer's, before any co-reactant. A star marks what is bound to the surface, and ·H a molecule or ligand that has taken up a hydrogen.", "rates": {"about": "Rates are by transition-state theory, from each named method's energies on r²SCAN+rVV10's structures, with a value for each temperature. The spread is the range of the methods' logarithms. rev-vdW-DF2 and optB88-vdW are close kin, so their agreement shows little. Gases are ideal, with their translation, rigid rotation, symmetry number and spin. Calculated vibrations are r²SCAN+rVV10's harmonic ones, of the whole molecule and of the surface's light atoms that it engages. A small imaginary one counts as real, and any under 50 cm⁻¹ is raised to that. Vibrations from the clean face are r²SCAN+rVV10's harmonic ones for the same sort of state without the inhibitor, so they leave out any entropy that crowding takes. Estimated vibrations come from a rule of ours, which turns a gas's rigid motions into soft vibrations and is fitted to calculated ones, so their prefactors are only typical ones. On 919 calculated states, most of them outside that fit, it misses the free energy's thermal part by 12% on average (about 13-fold in a rate at 280 °C), and by far more with bulky ligands, so it's shifted to match a like calculated state where there is one. Every site is taken to cover 0.2 nm², to match the calculated one, to ignore its neighbours and to trap each molecule that strikes it while it's empty. Desorption follows from that by detailed balance. “At once” marks a constant over kT/h, about 10¹³ s⁻¹, where this theory fails and no spread is given. A reaction's rate is how fast an unreacted site is converted for good, if that were its only reaction. A product can fall back until its by-product leaves, or until a further step uses it up, which is assumed to take a second. Only the time that a site spends unreacted is counted, so a rate can exceed that step's. A reaction with no barrier, whose product lies below the bound molecule, is taken straight from the gas, with no wait as that molecule, so its rate is an upper limit. An H atom that splits off an arriving molecule on a metal is assumed not to return. The rate includes the wait for a molecule, so it can't exceed the collisions, and methods that all reach that limit may still differ on the barrier. Tunnelling, other conformers and a weakly bound molecule's free gliding are left out, so the spread isn't the whole error. These are single steps on an ideal face, and not rates of growth.", "celsius": [250, 400, 550], "pressures_Pa": {"inhibitor": 100}}, "surfaces": {"Mo(110)": {"is": "bare Mo(110)", "work_function_eV": {"r²SCAN+rVV10": 4.74}}, "Si₃N₄": {"is": "amorphous Si₃N₄ with 4.3 NH₂ and 4.3 NH per nm²", "note": "This is one patch of 1.2 nm² of one glass, whose sites differ from each other and from other patches'. Its top has tetrahedra that share an edge, which may be unusually reactive.", "slab's_band_edges_from_the_vacuum_eV": {"r²SCAN+rVV10": {"highest_filled": -4.53, "lowest_empty": -0.76}, "HSE06-D3(BJ)": {"highest_filled": -5.15, "lowest_empty": -0.75}}}}, "precursor_on_the_clean_surfaces": {"Mo(110)": {"cell": "1.12 nm², 64 atoms before the gas, 3×3 k-points and 510 eV", "doubts": ["Some of these results are doubtful; see the notes after them."], "whole_molecule": {"held_by": "4 bonds between its Mo and the face's Mo and 8 bonds between its Cl and the face's Mo", "shortest_distances_Å": {"its Mo to the face's Mo": 2.58, "its Cl to the face's Mo": 2.41}, "its_most_stretched_bond": "Mo–Cl, by 16%", "bader_charge_of_the_bound_molecule_e": -1.8, "binding_energy_eV": {"r²SCAN+rVV10": -6.78, "rev-vdW-DF2": -6.31, "optB88-vdW": -6.23, "spread": "0.55 eV (8%)"}, "vibrations": "calculated", "desorption": {"log10_prefactor_per_second_at_400_C": 17.4, "log10_rate_constant_per_second": {"r²SCAN+rVV10": [-46.6, -32.3, -23.3], "rev-vdW-DF2": [-42.0, -28.8, -20.4], "optB88-vdW": [-41.3, -28.2, -19.9], "spread": [5.3, 4.1, 3.4]}}}, "fastest_reaction_by_r²SCAN+rVV10_at_400_C": {"equation": "MoCl₅ → MoCl₄* + Cl*", "doubts": ["Some of these results are doubtful; see the notes after them."], "sort": "scission of its Mo–Cl bond", "bader_charge_of_the_gas's_atoms_at_its_end_e": -2.19, "reaction_energy_eV": {"r²SCAN+rVV10": -7.56, "rev-vdW-DF2": -6.98, "optB88-vdW": -6.85, "spread": "0.71 eV (9%)"}, "vibrations": "calculated", "notes_on_the_results": {"doubts": ["No barrier was found on the path to its product, so its rate is an upper limit."]}}, "notes_on_the_results": {"doubts": ["The search for poses also met a reacted state (MoCl₅ → MoCl₃* + Cl* + Cl*) at about -7.7 eV in r²SCAN+rVV10, below the bound molecule and every product on the surface that is given. No path to it is given, so the molecule may be held more firmly than these values and rates suggest."]}}, "Si₃N₄": {"cell": "1.16 nm², 105 atoms before the gas, 1×1 k-points and 510 eV", "doubts": ["Some of these results are doubtful; see the notes after them."], "whole_molecule": {"held_by": "1 bond between its Mo and the face's N and 2 hydrogen bonds between its Cl and the face's H", "shortest_distances_Å": {"its Mo to the face's N": 1.88, "its Cl to the face's H": 2.08}, "its_most_stretched_bond": "Mo–Cl, by 10%", "bader_charge_of_the_bound_molecule_e": -0.68, "binding_energy_eV": {"r²SCAN+rVV10": -2.49, "rev-vdW-DF2": -2.27, "optB88-vdW": -2.47, "HSE06-D3(BJ)": -2.83, "spread": "0.56 eV (22%)"}, "vibrations": "calculated", "desorption": {"log10_prefactor_per_second_at_400_C": 18.3, "log10_rate_constant_per_second": {"r²SCAN+rVV10": [-4.3, 0.8, 3.9], "rev-vdW-DF2": [-2.2, 2.4, 5.2], "optB88-vdW": [-4.1, 0.9, 4.1], "HSE06-D3(BJ)": [-7.5, -1.8, 1.9], "spread": [5.3, 4.2, 3.3]}}}, "fastest_reaction_by_r²SCAN+rVV10_at_400_C": {"equation": "N–H* + MoCl₅ → N–MoCl₄* + HCl", "sort": "exchange of its Cl with the face's N–H", "lengths_at_its_top_Å": {"N–H, parting": 3.25, "Mo–Cl, parting": 3.53, "Mo–N, forming": 1.92}, "vibrations": "calculated", "log10_prefactor_per_second_at_400_C": 12.4, "notes_on_the_results": {"doubts": ["At its path's end the HCl has given its proton to another atom, so its desorption energy includes its forming again."]}}, "other_reactions": [{"equation": "MoCl₅ → MoCl₅*, with new covalent bonds", "r²SCAN+rVV10": {"reaction_energy_eV": -1.59}, "notes_on_the_results": {"doubts": ["At 400 °C its product mostly falls back."]}}], "notes_on_the_results": {"doubts": ["One of the face's protons moved to, or well towards, another atom under the bound molecule. The binding includes that, and no barrier to it was searched for."]}}}, "inhibitor_on_the_clean_surfaces": {"Mo(110)": {"cell": "1.12 nm², 64 atoms before the gas, 3×3 k-points and 510 eV", "whole_molecule": {"held_by": "1 bond between its N and the face's Mo", "shortest_distances_Å": {"its N to the face's Mo": 2.51}, "its_most_stretched_bond": "Si–N, by 5%", "bader_charge_of_the_bound_molecule_e": -0.13, "binding_energy_eV": {"r²SCAN+rVV10": -1.24, "rev-vdW-DF2": -0.99, "optB88-vdW": -1.05, "spread": "0.25 eV (20%)"}, "vibrations": "calculated", "desorption": {"log10_prefactor_per_second_at_400_C": 19.5, "log10_rate_constant_per_second": {"r²SCAN+rVV10": [8.1, 10.7, 12.3], "rev-vdW-DF2": [10.5, 12.5, "at once"], "optB88-vdW": [12.1, "at once"]}}}, "fastest_reaction_by_r²SCAN+rVV10_at_400_C": {"equation": "SiMe₂(tBu)(NMe₂) → C₈H₂₀NSi* + H*, by C–H scission", "doubts": ["Some of these results are doubtful; see the notes after them."], "sort": "scission of one of its C–H bonds", "lengths_at_its_top_Å": {"C–H, parting": 1.46}, "bader_charge_of_the_gas's_atoms_at_its_end_e": -1.14, "barrier_eV": {"r²SCAN+rVV10": 0.43, "optB88-vdW": 0.49}, "top_eV": {"r²SCAN+rVV10": -0.81, "rev-vdW-DF2": -0.58, "optB88-vdW": -0.56, "spread": "0.25 eV (31%)"}, "reaction_energy_eV": {"r²SCAN+rVV10": -2.34, "rev-vdW-DF2": -2.02, "optB88-vdW": -1.98, "spread": "0.36 eV (15%)"}, "vibrations": "calculated", "log10_prefactor_per_second_at_400_C": 12.9, "notes_on_the_results": {"doubts": ["By r²SCAN+rVV10 at 400 °C its H could return within a second, so its rate holds only if that H is carried off.", "Its reaction energy is that of a lower form of the product, to which no way was calculated."]}}, "log10_rate_of_the_fastest_reaction_per_site_per_second": {"r²SCAN+rVV10": [5.3, 4.8, 3.8], "rev-vdW-DF2": [4.6, 3.3, 2.4], "optB88-vdW": [4.5, 2.3]}, "other_reactions": [{"equation": "SiMe₂(tBu)(NMe₂) → SiMe₂(tBu)* + NMe₂*", "doubts": ["Some of these results are doubtful; see the notes after them."], "r²SCAN+rVV10": {"reaction_energy_eV": -2.59}, "notes_on_the_results": {"doubts": ["Another proposed path, which might be lower, came to nothing in DFT.", "Its saddle is very loose, or another motion's.", "Its reaction energy is that of a lower form of the product, to which no way was calculated."]}}]}, "Si₃N₄": {"cell": "1.16 nm², 105 atoms before the gas, 1×1 k-points and 510 eV", "whole_molecule": {"held_by": "1 hydrogen bond between its N and the face's H", "shortest_distances_Å": {"its N to the face's H": 2.18}, "bader_charge_of_the_bound_molecule_e": 0.01, "binding_energy_eV": {"r²SCAN+rVV10": -0.72, "rev-vdW-DF2": -0.63, "optB88-vdW": -0.86, "HSE06-D3(BJ)": -0.77, "ωB97M-V": -0.8, "spread": "0.23 eV (32%)"}, "vibrations": "calculated", "desorption": {"log10_rate_constant_per_second": {"r²SCAN+rVV10": [12.6, "at once", "at once"], "rev-vdW-DF2": ["at once", "at once", "at once"], "optB88-vdW": [11.2, 12.8, "at once"], "HSE06-D3(BJ)": [12.1, "at once", "at once"], "ωB97M-V": [11.8, "at once", "at once"]}}}, "fastest_reaction_by_r²SCAN+rVV10_at_400_C": {"equation": "N–H* + SiMe₂(tBu)(NMe₂) → N–SiMe₂(tBu)* + HNMe₂", "sort": "exchange of its NMe₂ with the face's N–H", "lengths_at_its_top_Å": {"N–H, parting": 1.63, "H–N, forming": 1.08, "Si–N, forming": 2.31}, "barrier_eV": {"r²SCAN+rVV10": 1.59, "rev-vdW-DF2": 1.53, "optB88-vdW": 1.57, "HSE06-D3(BJ)": 1.58, "ωB97M-V": 1.64, "spread": "0.11 eV (7%)"}, "top_eV": {"r²SCAN+rVV10": 0.87, "rev-vdW-DF2": 0.9, "optB88-vdW": 0.71, "HSE06-D3(BJ)": 0.8}, "reaction_energy_with_the_by_product_in_the_gas_eV": {"r²SCAN+rVV10": -0.58, "rev-vdW-DF2": -0.49, "optB88-vdW": -0.63, "HSE06-D3(BJ)": -0.73, "ωB97M-V": -0.63, "spread": "0.24 eV (41%)"}, "desorption_barrier_of_the_by_product_eV": {"r²SCAN+rVV10": 0.35, "rev-vdW-DF2": 0.29, "optB88-vdW": 0.43, "HSE06-D3(BJ)": 0.37, "ωB97M-V": 0.4, "spread": "0.14 eV (40%)"}, "vibrations": "calculated", "log10_prefactor_per_second_at_400_C": 11.1}, "log10_rate_of_the_fastest_reaction_per_site_per_second": {"r²SCAN+rVV10": [-11.4, -9.4, -8.0], "rev-vdW-DF2": [-11.7, -9.6, -8.2], "optB88-vdW": [-9.9, -8.2, -7.1], "HSE06-D3(BJ)": [-10.8, -8.9, -7.7], "ωB97M-V": [-11.1, -9.1, -7.8], "spread": [1.8, 1.1]}}}, "inhibitor_layers": {"Mo(110)": {"form": "a layer of SiC₈H₂₀N from SiMe₂(tBu)(NMe₂), held by C–Mo and N–Mo bonds (SiMe₂(tBu)(NMe₂) → SiC₈H₂₀N* + ½ H₂)", "doubts": ["Some of these results are doubtful; see the notes after them."], "molecules_in_the_cell": 3, "molecules_per_nm2": 2.0, "height_Å": 6.9, "bonds_to_the_face": {"C–Mo": {"for_each_molecule": 2.7, "mean_Å": 2.4}, "N–Mo": {"for_each_molecule": 1.0, "mean_Å": 2.54}, "Si–Mo": {"for_each_molecule": 0.3, "mean_Å": 3.15}}, "share_of_the_face_hidden_from_above": 0.92, "widest_opening_from_above_Å": 1.8, "widest_opening_with_one_missing_Å": 6.3, "energy_of_adding_the_first_eV": {"r²SCAN+rVV10": -1.51, "rev-vdW-DF2": -1.31, "optB88-vdW": -1.31, "spread": "0.20 eV (13%)"}, "loss_by_heat": {"equation": "C₈H₂₀NSi* → CH₂* + C₇H₁₈NSi*", "doubts": ["Only the scission of one of each molecule's Si–C bonds was searched. Its other bonds may part far sooner.", "Some of these results are doubtful; see the notes after them."], "top_eV": {"r²SCAN+rVV10": 0.39, "rev-vdW-DF2": 0.36, "optB88-vdW": 0.45, "spread": "0.09 eV (23%)"}, "reaction_energy_eV": {"r²SCAN+rVV10": -0.14, "rev-vdW-DF2": -0.09, "optB88-vdW": 0.03, "spread": "0.17 eV (121%)"}, "vibrations": "calculated and estimated", "log10_rate_of_crossing_its_top_per_molecule_per_second": {"r²SCAN+rVV10": [9.5, 10.3, 10.8], "rev-vdW-DF2": [9.7, 10.5, 11.0], "optB88-vdW": [8.9, 9.9, 10.5], "spread": [0.8, 0.6, 0.5]}, "notes_on_the_results": {"doubts": ["By r²SCAN+rVV10 at 400 °C its product mostly falls back, so its rate of crossing is an upper limit on its decomposing by this path.", "In C₈H₂₀NSi* → CH₂* + C₇H₁₈NSi* nothing was followed to the gas. Its products lie where the path ended, which may be far above their lowest places. So the molecule may decompose nearly as fast as it crosses that top."]}}, "notes_on_the_results": {"doubts": ["The program warned of the cell with 1 molecule (density in vacuum).", "The program warned of the cell with 2 molecules (density in vacuum).", "The program warned of the cell with 3 molecules (density in vacuum).", "The program warned of the cell with 4 molecules (density in vacuum).", "The program warned of the layer with a hole (density in vacuum)."]}}, "Si₃N₄": {"no_layer": "No layer was built, since by r²SCAN+rVV10 the whole molecule leaves within a second even at 100 °C, and no reaction that was found would leave a lasting product within an hour at 1 kPa and up to 400 °C."}}, "precursor_on_a_full_layer": {"Mo(110)": {"note": "These take the layer as given, though r²SCAN+rVV10 doesn't show it to stay at 250 or 400 or 550 °C.", "cell": "1.54 nm², with 178 atoms in the slab and its layer, 2×2 k-points and a cutoff of 510 eV", "not_searched": ["No further reaction was searched, since in the learned potential the precursor reacts freely with the face itself."], "whole_molecule": {"held_by": "bonding of its Cl to the face's Mo", "shortest_distances_Å": {"its Cl to the face's Mo": 2.51}, "height_of_its_Mo_above_the_undisturbed_layer's_highest_heavy_atom_Å": -1.7, "bader_charge_of_the_bound_molecule_e": -1.55, "binding_energy_eV": {"r²SCAN+rVV10": -3.67, "rev-vdW-DF2": -2.74, "optB88-vdW": -3.08, "spread": "0.93 eV (25%)"}, "vibrations": "estimated", "desorption": {"log10_prefactor_per_second_at_400_C": 18.1, "log10_rate_constant_per_second": {"r²SCAN+rVV10": [-16.0, -8.4, -3.6], "rev-vdW-DF2": [-7.0, 2.1], "optB88-vdW": [-10.3, -3.9, 0.1]}}}, "fastest_reaction_by_r²SCAN+rVV10_at_400_C": {"equation": "MoCl₅ → its products* (Mo–Cl parted)", "doubts": ["Some of these results are doubtful; see the notes after them."], "sort": "the reaction of a pose as DFT relaxed it", "reaction_energy_eV": {"r²SCAN+rVV10": -5.28, "rev-vdW-DF2": -4.8, "optB88-vdW": -4.9, "spread": "0.48 eV (9%)"}, "vibrations": "estimated", "notes_on_the_results": {"doubts": ["No barrier was found on the path to its product, so its rate is an upper limit.", "That nothing hinders its way from the gas is the learned potential's finding alone.", "The search moved inhibitors by up to 2.3 Å across the face, and the energies include that. No barrier to those moves was calculated, so the layer may block more than this shows."]}}, "log10_rate_of_the_fastest_reaction_per_site_per_second": {"r²SCAN+rVV10": [4.1, 4.1, 4.0], "rev-vdW-DF2": [4.1, 4.1, 4.0], "optB88-vdW": [4.1, 4.1, 4.0], "spread": [0.0, 0.0, 0.0]}}}, "precursor_on_a_layer_with_one_molecule_missing": {"Mo(110)": {"note": "These take the layer as given, though r²SCAN+rVV10 doesn't show it to stay at 250 or 400 or 550 °C.", "cell": "1.54 nm², with 148 atoms in the slab and its layer, 2×2 k-points and a cutoff of 510 eV", "not_searched": ["No further reaction was searched, since in the learned potential the precursor reacts freely with the face itself.", "The products of scission of its Mo–Cl bond didn't keep their bonds as DFT relaxed them."], "whole_molecule": {"held_by": "bonding of its Mo to the face's Mo and bonding of its Cl to the face's Mo", "shortest_distances_Å": {"its Mo to the face's Mo": 2.58}, "height_of_its_Mo_above_the_undisturbed_layer's_highest_heavy_atom_Å": -3.7, "bader_charge_of_the_bound_molecule_e": -2.16, "binding_energy_eV": {"r²SCAN+rVV10": -7.26, "rev-vdW-DF2": -6.74, "optB88-vdW": -6.74, "spread": "0.52 eV (7%)"}, "vibrations": "estimated", "desorption": {"log10_prefactor_per_second_at_400_C": 18.1, "log10_rate_constant_per_second": {"r²SCAN+rVV10": [-50.6, -35.3, -25.6], "rev-vdW-DF2": [-45.5, -31.3, -22.4], "optB88-vdW": [-45.6, -31.4, -22.4], "spread": [5.1, 4.0]}}}, "fastest_reaction_by_r²SCAN+rVV10_at_400_C": {"equation": "MoCl₅ → its products* (Mo–Cl parted)", "doubts": ["Some of these results are doubtful; see the notes after them."], "sort": "the reaction of a pose as DFT relaxed it", "reaction_energy_eV": {"r²SCAN+rVV10": -7.71, "rev-vdW-DF2": -7.11, "optB88-vdW": -7.06, "spread": "0.65 eV (8%)"}, "vibrations": "estimated", "notes_on_the_results": {"doubts": ["No barrier was found on the path to its product, so its rate is an upper limit.", "That nothing hinders its way from the gas is the learned potential's finding alone."]}}, "log10_rate_of_the_fastest_reaction_per_site_per_second": {"r²SCAN+rVV10": [4.1, 4.1, 4.0], "rev-vdW-DF2": [4.1, 4.1, 4.0], "optB88-vdW": [4.1, 4.1, 4.0], "spread": [0.0, 0.0, 0.0]}}}, "comparison": {"about": "These are calculated steps on ideal slabs, and no forecast of whether or where a film grows, even where the methods agree. A rule that we built on such steps called 22 of 50 published cases of selective deposition rightly (44%), where always saying “no selectivity” gets 25. What follows comes from the same states as the rates above. The precursor's uptake is how often an empty site gains it for at least a second. Where the bound molecule stays that long, every collision is assumed to count, less any that a calculated saddle before that state turns back. Otherwise it's the collisions times the chance of its likeliest reaction that leaves its central atom there. It has a range where a product can fall back or carry that atom off, or where the whole molecule, if it ignored its neighbours, would fill most sites but leaves within a second, as the further step that uses that state up takes a second or no time. Where r²SCAN+rVV10 has a by-product leave within that second, its calculated exit is the further step, and gives no range. By our own criterion the inhibitor stays where a lone molecule takes the layer's form within 100 s at 100 Pa, and then can't return to the gas within a second. A form that loses an H to a metal, or an acidic one to a bare metallic nitride's N or a metal's adsorbed O (whose hop to the metal is assumed), stays instead unless it's over 0.2 eV uphill in free energy, with that H adsorbed or gone as H₂ at 0.1 Pa, and always where we lack the H's energy. The layer is then taken to be complete, unless heat removes one of its molecules, or takes one over the top of a scission on a metal (other than a β hydrogen's), within a second, which may only thin it, and the precursor then has no rate. Nor has it where a form that wouldn't last crosses such a top, or loses one of two fragments other than H, sooner than it returns to the gas. Otherwise, where no form stays the surface is taken to be clean, though a few molecules may still break there, and where only another form does, whose layer wasn't calculated, the precursor has no rate. A layer is full by our own cut-off on what a further molecule gains, and a missing molecule's site is as it was before the inhibitor came. Further bonds, cross-links and reactions of a molecule's leftover ligands are left out, and only a few sorts of loss were searched. A form that has given off a by-product is assumed not to return, though on a hydroxylated oxide it might, by taking a neighbouring OH's proton.", "the_inhibitor's_fate": {"Mo(110)": {"note": "These leave out a possible way of decomposing, which wasn't searched.", "r²SCAN+rVV10": ["thins or decomposes", "thins or decomposes", "thins or decomposes"], "rev-vdW-DF2": ["thins or decomposes", "thins or decomposes", "thins or decomposes"], "optB88-vdW": ["thins or decomposes", "thins or decomposes", "thins or decomposes"]}, "Si₃N₄": {"r²SCAN+rVV10": ["reacts too slowly to stay", "reacts too slowly to stay", "reacts too slowly to stay"], "rev-vdW-DF2": ["reacts too slowly to stay", "reacts too slowly to stay", "reacts too slowly to stay"], "optB88-vdW": ["reacts too slowly to stay", "reacts too slowly to stay", "reacts too slowly to stay"], "HSE06-D3(BJ)": ["reacts too slowly to stay", "reacts too slowly to stay", "reacts too slowly to stay"], "ωB97M-V": ["reacts too slowly to stay", "reacts too slowly to stay", "reacts too slowly to stay"]}}, "log10_of_the_precursor's_uptake_on_Mo(110)_over_that_on_Si₃N₄": {"without the inhibitor": {"r²SCAN+rVV10": [0.0, 0.1, 0.5], "rev-vdW-DF2": [0.0, 0.5, "0.4 to 1.4"], "optB88-vdW": [0.0, 0.0]}}, "at_400_C": {"the inhibitor": "By r²SCAN+rVV10, on Mo(110) the inhibitor thins or decomposes, and on Si₃N₄ it reacts too slowly to stay. On Mo(110) the layer's form lasts only if the H that it loses is carried off. On Mo(110) heat breaks up a better-held molecule of the layer in very roughly 10^-10 s (C₈H₂₀NSi* → CH₂* + C₇H₁₈NSi*, -0.1 eV), though its fragments may rejoin. What that leaves can differ from the calculated gap.", "without the inhibitor": "By r²SCAN+rVV10, on Mo(110) the precursor binds by 6.8 eV and stays, and is assumed to be taken up at every collision, which is an upper limit, as any barrier on its way in is left out. On Si₃N₄ the precursor is taken up by reacting (N–H* + MoCl₅ → N–MoCl₄* + HCl), at about 10^4 s⁻¹. On Si₃N₄ that uptake is an empty site's, but most sites hold the whole molecule, and so react at about 10^2 s⁻¹. Its calculated uptake is within tenfold on the two by all 3 methods. It's over 1 s⁻¹ on both by all 3 methods."}}}